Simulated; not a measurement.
{"formula": "Rb2Cd2PoO6", "space_group": "C2/m", "property": "spin–orbit splittings at the band edges", "method": {"name": "r²SCAN with spin–orbit coupling", "program": "dft", "known_error": "In our tests on 11 semiconductors with no atom heavier than tellurium, r²SCAN's split-off energies were typically 5% under the measured ones (in Carrier and Wei, arXiv:cond-mat/0403409), while its gaps are usually too narrow, and its spin splittings have had only one test against measurement (Sakano et al., arXiv:1205.3005)."}, "notes": ["The bands, and so the gap, were made self-consistent with spin–orbit coupling, with no atom moved.", "The crystal has an inversion, which with time reversal keeps every level twofold, so no band's spins are split.", "Coordinates of k are in the reciprocal axes of the conventional cell.", "The remaining notes are on the crystal's structure and ground state.", "Nearly all the compounds of Po from which the hull is built are copies of like elements' compounds, so a missing competing phase is likelier than usual.", "The gap of an oxide of Zn, Cd, In or tetravalent Sn in r²SCAN is often half the real one."], "values": {"r²SCAN_gap_without_the_coupling_eV": 1.46, "r²SCAN_gap_with_the_coupling_eV": 1.49, "valence_top_at": "near k = (0.25, 1, −0.25)", "conduction_bottom_at": "Γ", "valence_spin_splitting_meV": 0, "valence_spin_splitting_coefficient_α_eV_Å": 0, "conduction_spin_splitting_meV": 0, "conduction_spin_splitting_coefficient_α_eV_Å": 0}, "structure": {"cell": {"a": 5.892, "b": 9.971, "c": 6.909, "beta": 108.87}, "sites": [["Rb", "4g", 0, 0.1767, 0], ["Cd", "4h", 0, 0.3356, 0.5], ["Po", "2c", 0, 0, 0.5], ["O", "4i", 0.2304, 0, 0.3282], ["O", "8j", 0.2108, 0.1507, 0.675]], "relaxed_in": "r²SCAN", "starting_structure": "a guess, made by putting other elements into another crystal's structure, with its cell estimated from like compounds, by learned potentials and a fit to DFT's volumes"}, "ground_state": {"method": "r²SCAN", "program": "dft", "energy_above_hull_meV_per_atom": 0, "magnetic_order": "none"}, "notes_on_the_results": {"notes": ["Without the coupling, neither edge is a threefold level that lies clear of the other bands, so no split-off energy is given."]}, "run_times": {"this_property": ["r²SCAN+SOC single point with band energies (11 atoms, 48 k-points, with a search for the band edges over many further k-points): 5.0 min on 16 vCPUs (Intel Xeon)."]}}